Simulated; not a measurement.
{"formula": "CuMnCrS4", "space_group": "Imma", "property": "lattice thermal conductivity", "of": {"temperature_K": 600}, "method": {"name": "the phonons' Boltzmann equation with three-phonon, four-phonon and isotope scattering but none by electrons or spins, and wave-like tunnelling between branches, on forces from r²SCAN", "program": "The DFT code, phono3py 4.13 and FourPhonon 1.3, with our own scripts for the force constants", "known_error": "In our test on six metals, against the lattice's part in published calculations that have the electrons' scattering, three came within 15% and three were about 2 to 4 times too high, and four carbides and nitrides that we checked for their high values were 4 to 9 times too high."}, "notes": ["The crystal is taken as perfectly ordered, and any mixing of its elements on one kind of site, as in a solid solution, would usually lower the conductivity, and greatly if their masses differ widely.", "The conductivity is a mean over directions, for the perfect lattice as it is at 0 K, whether or not that survives to this temperature.", "The force constants were fitted to the forces in 100 randomly displaced supercells, without the long-range forces of Born charges, which need a gap.", "The forces are those of the ferromagnetic state that was calculated, at 0 K. Heat that the spins carry is left out, and so is their scattering of phonons. That scattering would lower the lattice's part, above all where the spins are disordered.", "In r²SCAN the crystal has no gap, or one of under 0.1 eV. Heat that electrons carry, which is most of a good metal's, is left out, and so is their scattering of phonons. In our test, InAs, InSb and black phosphorus, whose calculated gaps are under 0.1 eV, came within 13% of their measured conductivities. Cu, TiC and θ-TaN came within 15% of the lattice's part in published calculations that have that scattering, but W was 4 times as high. Al was about 2 to 3.5 times as high as published even without it. TiN, HfN, TaC and NbC, which were checked for their high values, were 4 to 9 times as high as published lattice parts.", "The strongest bonds set the cubic forces' share, which says little of a loosely held atom.", "The carriers' medians are weighted by the heat that each mode carries, and that of the free path needn't be the product of the other two. These medians follow whichever modes still carry the heat, so more scattering can raise them.", "Branches are counted from the lowest at each wavevector.", "The phonons' mesh has 490 wavevectors, and a listed mode's share of the heat is that of all its equivalent wavevectors together. The modes nearest Γ also stand for the longer waves that the mesh misses, so their shares, and those of the lowest frequencies, depend on the mesh.", "Tunnelling between branches is in the conductivity, and is left out of the shares of the heat and of the medians.", "An element's sites are numbered in the order in which the structure lists them.", "The heat capacity and the diffusivity too are the vibrations' alone.", "The supercells' electrons are smeared by 0.2 eV, which weakens any anomaly that comes from the Fermi surface.", "Wavevectors q are in the reciprocal axes of the conventional cell.", "The remaining notes are on the crystal's structure and ground state.", "Without a U, r²SCAN can turn an insulating sulfide or selenide with moments into a metal, as r²SCAN did GaV₄S₈ in our tests, though most such metals had no gap in HSE06 either.", "r²SCAN can give a metal moments that are too large, or that the real one lacks, and can choose the wrong order."], "values": {"conductivity_W_per_m_K": 6.8, "conductivity_by_axis_W_per_m_K": {"a": 6.5, "b": 6.7, "c": 7.1}, "isotopically_pure_conductivity_W_per_m_K": 6.8, "conductivity_in_100_nm_grains_W_per_m_K": 3.8, "conductivity_by_axis_within_one_100_nm_grain_W_per_m_K": {"a": 3.7, "b": 3.9, "c": 3.8}, "frequency_below_which_heat_is_carried_in_100_nm_grains_cm-1": {"50%": 69, "90%": 165}, "percent_of_heat_by_the_lowest_three_branches_in_100_nm_grains": 78, "lattice_thermal_diffusivity_mm2_per_s": 2.9, "isochoric_heat_capacity_MJ_per_m3_K": 2.36, "heat_carriers": {"median_free_path_nm": 72, "median_speed_km_per_s": 3.1, "median_lifetime_ps": 19, "percent_of_heat_capacity_that_carries_half_the_heat": 0.45}, "frequency_below_which_heat_is_carried_cm-1": {"50%": 50, "90%": 130}, "percent_of_heat_by_frequency_cm-1": {"0 to 40": 36, "40 to 60": 25, "60 to 80": 16, "80 to 100": 9, "100 to 120": 3, "120 to 140": 1, "140 to 160": 3, "160 to 180": 2, "over 180": 4}, "percent_of_heat_by_branch": {"1": 28, "2": 39, "3": 20, "4": 2, "5": 0, "6": 0, "7 to 42": 10}, "modes_that_carry_the_most_heat": [{"branch": 2, "at": "q = (0, 0, 1/5)", "equivalent_wavevectors": 2, "frequency_cm-1": 23, "speed_km_per_s": 3.4, "lifetime_ps": 160, "percent_of_heat": 3.6}, {"branch": 2, "at": "q = (1/7, 0, 0)", "equivalent_wavevectors": 2, "frequency_cm-1": 23, "speed_km_per_s": 3.4, "lifetime_ps": 150, "percent_of_heat": 3.5}, {"branch": 1, "at": "q = (0, 0, 1/5)", "equivalent_wavevectors": 2, "frequency_cm-1": 23, "speed_km_per_s": 3.3, "lifetime_ps": 150, "percent_of_heat": 3.4}, {"branch": 2, "at": "q = (0, 1/7, 0)", "equivalent_wavevectors": 2, "frequency_cm-1": 23, "speed_km_per_s": 3.3, "lifetime_ps": 130, "percent_of_heat": 3.0}, {"branch": 2, "at": "q = (1/7, 1/7, 1/5)", "equivalent_wavevectors": 8, "frequency_cm-1": 39, "speed_km_per_s": 3.2, "lifetime_ps": 45, "percent_of_heat": 3.0}, {"branch": 2, "at": "q = (1/7, 1/7, 0)", "equivalent_wavevectors": 4, "frequency_cm-1": 32, "speed_km_per_s": 3.2, "lifetime_ps": 79, "percent_of_heat": 2.9}, {"branch": 1, "at": "q = (1/7, 1/7, 0)", "equivalent_wavevectors": 4, "frequency_cm-1": 32, "speed_km_per_s": 3.2, "lifetime_ps": 77, "percent_of_heat": 2.8}, {"branch": 3, "at": "q = (0, 1/7, 0)", "equivalent_wavevectors": 2, "frequency_cm-1": 41, "speed_km_per_s": 5.9, "lifetime_ps": 36, "percent_of_heat": 2.5}], "heat_capacity_weighted_anharmonic_linewidth_percent_of_frequency": 2.2, "cubic_forces_at_classical_thermal_displacements_percent_of_harmonic": 24, "four_phonon_percent_of_heat_carrying_phonons_scattering": 10, "tunnelling_percent_of_conductivity": 5}, "structure": {"cell": {"a": 6.982, "b": 6.958, "c": 9.808}, "sites": [["Cu", "4e", 0, 0.25, 0.6218], ["Mn", "4c", 0.25, 0.25, 0.25], ["Cr", "4a", 0, 0, 0], ["S", "8h", 0, 0.0161, 0.2442], ["S", "8i", 0.2339, 0.25, 0.0091]], "relaxed_in": "r²SCAN", "starting_structure": "a calculated one from the Alexandria database"}, "ground_state": {"method": "r²SCAN", "program": "dft", "energy_above_hull_meV_per_atom": 0, "magnetic_order": "ferromagnetic"}, "notes_on_the_results": {"notes": ["The conductivity would be 11% higher without four-phonon scattering, and 1% lower in the relaxation-time approximation.", "Our own correction for the longest sound waves, which phono3py's mesh samples poorly, gives 17% of the conductivity.", "The grains' walls are taken to scatter every phonon. The conductivity in grains includes 0.33 W/(m K) of tunnelling, which was calculated again with the walls' scattering added to the modes' widths. The values by axis within one grain include tunnelling.", "Tunnelling isn't calculated again for the mean values without four-phonon scattering and with one isotope of each element, but is held at 0.32 W/(m K).", "By the fitted force constants, the lowest optical mode at Γ is 121 cm⁻¹, moving the atoms mostly along b, with 91% of its kinetic energy on Cu; and the lowest mode of the waves that double the cell, at q = (1/2, 0, 1/2), is 73 cm⁻¹, moving the atoms mostly along b, with 41% of its kinetic energy on S (26% on S2 and 15% on S1), 25% on Cr, 21% on Cu and 14% on Mn. A mode can be low because its atoms are heavy, so these shares needn't show which atom is held most loosely.", "A separate calculation of its harmonic spectrum, by frozen waves, found no imaginary mode at its own wavevectors."]}, "run_times": {"this_property": ["Drawing of randomly displaced supercells: 1 s on 4 vCPUs (AMD EPYC).", "r²SCAN single point, 104 runs (spin-polarised): from 30 s (42 atoms, 24 k-points) to 3.8 min (42 atoms, 60 k-points) on 16 vCPUs, summing to 2.0 h.", "phono3py and FourPhonon, phonon Boltzmann transport with three-phonon scattering and randomly sampled four-phonon processes, after a fit of force constants to given forces (14 atoms, 490 three-phonon q-points): 5.2 min on 16 vCPUs (AMD EPYC).", "Together these used 33 vCPU-hours."]}}